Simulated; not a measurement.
{"formula": "PbGa2Br8", "space_group": "C2/m", "property": "refractive index and optical absorption", "method": {"name": "r²SCAN+rVV10 by independent particles, moved to HSE06's gap, without excitons, local fields, phonons or spin–orbit coupling", "program": "dft", "known_error": "In our tests on 54 crystals with direct gaps over 1.2 eV, it missed the refractive index measured below the gap by 3% on average, while Abbe numbers were about a quarter too high, and absorption near the edge was often only half the measured."}, "notes": ["Local fields would lower the index and the absorption most for light polarised perpendicular to its chains. If p, d or f levels of Pb form a band edge, spin–orbit coupling mixes them, which can brighten a weak or forbidden transition, though not one that parity forbids, and can shrink the spread between polarisations.", "The onsets share the error of HSE06's gap. In our tests on ten halides of Tl or Pb, HSE06 without spin–orbit coupling missed the measured gap by 0.3 eV on average, either way.", "In our tests on five halides of Tl or Pb, HSE06's gap with the coupling was 0.4 to 1.0 eV narrower than the measured one.", "Coordinates of k are in the reciprocal axes of the conventional cell.", "The remaining notes are on the crystal's structure and ground state.", "Without spin–orbit coupling, the gap in r²SCAN+rVV10 of a halide of Tl or Pb is typically about 10% too narrow.", "With spin–orbit coupling a gap in r²SCAN+rVV10 is usually too narrow, so it needn't be nearer the real one than the gap without."], "caution": "Some of these results are doubtful; see the notes after them.", "structure": {"cell": {"a": 14.119, "b": 8.023, "c": 6.66, "beta": 96.64}, "sites": [["Pb", "2a", 0, 0, 0], ["Ga", "4i", 0.1855, 0, 0.6333], ["Br", "4i", 0.185, 0, 0.2792], ["Br", "4i", 0.3414, 0, 0.7748], ["Br", "8j", 0.0984, 0.2331, 0.7301]], "relaxed_in": "r²SCAN+rVV10", "starting_structure": "a calculated one, made by putting other elements into a structure from the Materials Project or the Crystallography Open Database and relaxing it with the learned potential PET-OMat"}, "values": {"refractive_index_at_long_wavelengths": 1.92, "electronic_permittivity": 3.68, "refractive_index_at_589_nm": 1.98, "refractive_index_at_589_nm_by_polarisation": {"along b": 1.91, "at 24° from c": 1.99, "at 17° from a": 2.02}, "birefringence_at_long_wavelengths": 0.097, "birefringence_at_589_nm": 0.11, "abbe_number": 22, "onset_of_direct_absorption_at_1_per_μm_eV": 4.39, "onset_above_band_gap_eV": 0.25, "onset_of_direct_absorption_at_10_per_μm_eV": 4.68, "direct_absorption_at_589_nm_per_μm": 0, "efficiency_of_an_ideal_solar_cell_0.5_μm_thick_by_direct_absorption_percent": 0.0}, "ground_state": {"method": "r²SCAN+rVV10", "program": "dft", "energy_above_hull_meV_per_atom": 21, "magnetic_order": "none"}, "notes_on_the_results": {"notes": ["Every transition is moved up by 0.73 eV, which makes the least direct gap 4.35 eV, as in HSE06. The band gap in HSE06 is 4.14 eV, and without phonons nothing is absorbed between the two.", "The transition across r²SCAN+rVV10's least direct gap, at a point near k = (0.03, 0, 0.15), is weak: its Kane energy 2|p|²/m is 0.42 eV, as a mean over polarisations. The first transition at that point whose mean Kane energy is 1 eV or more lies 1.02 eV higher.", "Some polarisation reaches 1 per μm at 4.35 eV, and at 4.59 eV all of them do, a spread of 0.24 eV. The first polarisation lies at 24° from c and the last at 38° from c, 62° apart.", "Up to 11 eV, the mean ε₂, smoothed by 0.1 eV, has peaks of 5.3 at 5.9 eV, 4.3 at 7.7 eV and 4.4 at 9.9 eV.", "Spin–orbit coupling, which is left out, narrows the least direct gap by 0.44 eV, and may move the onsets by as much.", "The remaining notes are on the crystal's structure and ground state.", "The crystal lies 21 meV per atom above another structure of this formula, one from Alexandria in space group C2/c."]}, "run_times": {"this_property": ["HSE06 single point with band energies (11 atoms, 18 k-points, bands at 7 k-points): 21 s on 16 vCPUs (Intel Xeon).", "r²SCAN+rVV10 single point with independent-particle optics (11 atoms, 48 k-points, 24-point k-mesh for the optics, 113 bands, k·p interpolation between the k-points): 1.7 min on 4 vCPUs (Intel Xeon).", "r²SCAN+rVV10 single point with independent-particle optics (11 atoms, 48 k-points, 1 k-point for the optics, 31 empty bands): 54 s on 4 vCPUs (Intel Xeon).", "Together these used 16 vCPU-minutes."]}}